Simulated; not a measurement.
{"formula": "C5H6O7U", "space_group": "P2_1", "property": "refractive index and optical absorption", "method": {"name": "r²SCAN+rVV10 by independent particles, moved to HSE06's gap, without excitons, local fields, phonons or spin–orbit coupling", "program": "dft", "known_error": "In our tests on 54 crystals with direct gaps over 1.2 eV, it missed the refractive index measured below the gap by 3% on average, while Abbe numbers were about a quarter too high, and absorption near the edge was often only half the measured."}, "notes": ["Local fields would lower the index and the absorption most for light polarised perpendicular to its layers. In our tests on four layered semiconductors, that index less the one within the layers was 0.2 to 0.6 too high, so a large birefringence may be half the real one, and a small one many times too small or of the wrong sign. With an empty 5f shell, the real absorption can begin far under HSE06's gap. UO₃'s begins about 1 eV under it (Wei et al., Chem. Sci. 16, 6744, 2025), and uranyl salts absorb from 2.5 eV (Skrodzki et al., Sci. Rep. 8, 11629, 2018), though our HSE06 gives UO₂F₂ a gap of 5.0 eV. If p, d or f levels of uranium form a band edge, spin–orbit coupling mixes them, which can brighten a weak or forbidden transition, though not one that parity forbids, and can shrink the spread between polarisations. r²SCAN+rVV10 misplaces the f levels of uranium, so the transitions from or to them are unreliable.", "The onsets share the error of HSE06's gap.", "Coordinates of k are in the reciprocal axes of the conventional cell.", "The remaining notes are on the crystal's structure and ground state.", "Where empty 5f levels set the gap, that in r²SCAN+rVV10 can be far narrower than a hybrid functional's, and we haven't tested it against measurement.", "With spin–orbit coupling a gap in r²SCAN+rVV10 is usually too narrow, so it needn't be nearer the real one than the gap without."], "caution": "Some of these results are doubtful; see the notes after them.", "structure": {"cell": {"a": 8.222, "b": 9.583, "c": 10.515, "beta": 104.55}, "sites": [["U", "2a", 0.2144, 0.0038, 0.1254], ["U", "2a", 0.2382, 0.7545, 0.5891], ["H", "2a", 0.0706, 0.4316, 0.5112], ["H", "2a", 0.0867, 0.3303, 0.0049], ["H", "2a", 0.0126, 0.2632, 0.7307], ["H", "2a", 0.1268, 0.4181, 0.2311], ["H", "2a", 0.1628, 0.3982, 0.754], ["H", "2a", 0.2268, 0.2273, 0.8101], ["H", "2a", 0.3386, 0.5801, 0.9262], ["H", "2a", 0.3011, 0.5318, 0.28], ["H", "2a", 0.377, 0.2715, 0.5014], ["H", "2a", 0.4174, 0.4238, 1.0096], ["H", "2a", 0.4403, 0.2044, 0.6639], ["H", "2a", 0.4596, 0.5865, 0.0913], ["C", "2a", 0.1269, 0.1025, 0.5677], ["C", "2a", 0.1279, 0.6565, 0.0651], ["C", "2a", 0.1427, 0.2872, 0.7323], ["C", "2a", 0.1773, 0.2539, 0.5995], ["C", "2a", 0.2068, 0.5117, 0.0692], ["C", "2a", 0.2446, 0.4515, 0.2092], ["C", "2a", 0.3658, 0.5265, 0.0206], ["C", "2a", 0.3615, 0.2813, 0.6009], ["C", "2a", 0.3606, 0.3258, 0.2278], ["C", "2a", 0.4162, 0.4261, 0.6518], ["O", "2a", 0.0132, 0.1736, 0.016], ["O", "2a", 0.0222, 0.5864, 0.5018], ["O", "2a", 0.0652, 0.3285, 0.4958], ["O", "2a", 0.0837, 0.4301, 0.9791], ["O", "2a", 0.1627, 0.0352, 0.2766], ["O", "2a", 0.209, 0.7272, 0.7483], ["O", "2a", 0.2047, 0.7516, 0.1367], ["O", "2a", 0.2225, 0.0041, 0.6142], ["O", "2a", 0.269, 0.7784, 0.4299], ["O", "2a", 0.2611, 0.9803, 0.9714], ["O", "2a", 0.3308, 0.2291, 0.1439], ["O", "2a", 0.354, 0.5299, 0.5826], ["O", "2a", 0.4822, 0.9381, 0.237], ["O", "2a", 0.4824, 0.3233, 0.3281]], "relaxed_in": "r²SCAN+rVV10", "starting_structure": "a measured one from the Crystallography Open Database"}, "values": {"refractive_index_at_long_wavelengths": 1.69, "electronic_permittivity": 2.85, "refractive_index_at_589_nm": 1.71, "refractive_index_at_589_nm_by_polarisation": {"at 25° from a": 1.66, "along b": 1.7, "at 40° from c": 1.78}, "birefringence_at_long_wavelengths": 0.114, "birefringence_at_589_nm": 0.124, "abbe_number": 38, "onset_of_direct_absorption_at_1_per_μm_eV": 4.61, "onset_above_band_gap_eV": 0.09, "onset_of_direct_absorption_at_10_per_μm_eV": 4.8, "direct_absorption_at_589_nm_per_μm": 0, "efficiency_of_an_ideal_solar_cell_0.5_μm_thick_by_direct_absorption_percent": 0.0}, "ground_state": {"method": "r²SCAN+rVV10", "program": "dft", "energy_above_hull_meV_per_atom": 131, "magnetic_order": "none"}, "notes_on_the_results": {"notes": ["Every transition is moved up by 1.77 eV, which makes the least direct gap 4.52 eV, as in HSE06. That is also its band gap.", "The transition across r²SCAN+rVV10's least direct gap, at the zone-boundary point k = (0.5, 0, 0), is forbidden or nearly so: its Kane energy 2|p|²/m is under 0.01 eV. No transition at that point up to 3.0 eV higher has a mean Kane energy of 1 eV.", "Some polarisation reaches 1 per μm at 4.58 eV, and at 5.02 eV all of them do, a spread of 0.43 eV. The first polarisation lies at 38° from a and the last at 19° from c, 85° apart.", "Up to 12 eV, the mean ε₂, smoothed by 0.1 eV, has peaks of 1.4 at 5.1 eV and 2.6 at 9.0 eV.", "Spin–orbit coupling, which is left out, narrows the least direct gap by 0.24 eV, and may move the onsets by as much.", "A uranyl group also absorbs light from about 2.5 eV (Skrodzki et al., 2018, Sci. Rep. 8, 11629), by an excitation within the group, which a band gap leaves out.", "The remaining notes are on the crystal's structure and ground state.", "The ground state's band edges weren't searched for again with spin–orbit coupling, so its gap with that may be too wide."]}, "run_times": {"this_property": ["HSE06 single point with band energies (76 atoms, 12 k-points, bands at 6 k-points): 8.5 min on 32 vCPUs (AMD EPYC).", "r²SCAN+rVV10 single point with independent-particle optics (76 atoms, 24 k-points, 401 bands, k·p interpolation between the k-points): 92 s on 16 vCPUs (AMD EPYC).", "r²SCAN+rVV10 single point with independent-particle optics (76 atoms, 24 k-points, 1 k-point for the optics, 156 empty bands): 1.7 min on 16 vCPUs (AMD EPYC).", "Together these used 5.4 vCPU-hours."]}}